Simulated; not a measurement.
{"formula": "Pt3Ga", "space_group": "I4/mcm", "property": "electron–phonon coupling and superconductivity", "method": {"name": "An attempt at harmonic phonons and their coupling to the electrons by linear response in PBEsol, with spin–orbit coupling", "program": "dft", "known_error": "In our tests on 11 heavy superconductors it gave 0.4 to 3.4 times the measured transition temperatures, and typically 0.8 times."}, "notes": ["The second relaxation has no spin–orbit coupling.", "It's in PBEsol since we don't run r²SCAN's linear response with spin–orbit coupling.", "The remaining notes are on the crystal's structure and ground state.", "A measured crystal that otherwise matches it is reported with a distortion to a lower symmetry, which the calculated one lacks."], "structure": {"cell": {"a": 5.495, "c": 7.935}, "sites": [["Pt", "4a", 0, 0, 0.25], ["Pt", "8h", 0.2063, 0.7063, 0], ["Ga", "4b", 0, 0.5, 0.25]], "relaxed_in": "r²SCAN", "starting_structure": "a calculated one from the Materials Project"}, "values": {"electron_phonon_coupling_lambda": null, "superconducting_temperature_K": null}, "ground_state": {"method": "r²SCAN", "program": "dft", "energy_above_hull_meV_per_atom": 0, "magnetic_order": "none"}, "notes_on_the_results": {"notes": ["No value is given. In PBEsol it has an imaginary harmonic phonon, of 3.9i meV at q = (0, 0, 1) in the reciprocal axes of the cell that is given. The crystal may distort, or be held by its atoms' own motion, or the functional may be wrong. A mode this small can also come from too few k-points. In that phonon, Pt has 81% of the atoms' mean square displacement and Ga 19%. That displacement is 79% in the plane of a and b and 21% along c. Of the mean square motion between Pt and its nearest neighbours (Ga and Pt), 1% is along the bonds and the rest across them. For the linear response, the crystal was first relaxed again in PBEsol, where its volume is 1.5% smaller."]}, "run_times": {"this_property": ["PBEsol single point, 2 runs (8 atoms): 4 s (75 k-points) and 7 s (9×9×9 k-mesh) on 4 vCPUs (AMD EPYC).", "PBEsol relaxation (8 atoms, 7×7×7 k-mesh, 5 steps): 9 s on 4 vCPUs (AMD EPYC).", "PBEsol+SOC DFPT electron–phonon coupling with its ground state, Boltzmann resistivity and Eliashberg equations, stopped early after an imaginary phonon (8 atoms, 128 k-points, 16-point q-mesh): 6.1 min on 60 vCPUs (Intel Xeon).", "Together these used 6.1 vCPU-hours."]}}